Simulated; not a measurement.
{"film": "amorphous In–Zn oxide (In:Zn = 2:1)", "defect": "an oxygen vacancy", "method": "Plane-wave PAW DFT in VASP 6.6.1, with the potentials In_d, Ga_d_GW, Zn, O and H, at 450 eV, in a periodic amorphous cell of about 72 metal atoms, made self-consistent at the one k-point (¼, ¼, ¼). Each run begins with a rough one in PBEsol, which in a charged cell gives a BRMIX warning, as it starts from neutral atoms. Every run is a single point at a structure that r²SCAN relaxed in our DFT code, in a cell that a learned potential had quenched. A defect's structure is a minimum from a search about one site. It needn't be the lowest there, nor its charge the stable one. The cell has one defect for about 100 O, and a uniform background cancels any charge. Its O are matched to the perfect film's by the least movement, which also names any vacant site, and a distance from the defect is from the nearest of that site and its H. r²SCAN and LAK are meta-GGAs, and HSE06 is a screened hybrid. A quadrupole coupling, as NMR sees it, is C_Q = eQV_zz/h, where V_zz is the largest principal value in size of the electric field gradient at the nucleus, with the atoms at rest and no spin. η is that tensor's asymmetry, from 0 to 1, and near 1 the sign of C_Q means little. Q is 2.85783 for ²H, −25.58 for ¹⁷O, 772 for ¹¹⁵In, 107 for ⁷¹Ga and 122 for ⁶⁷Zn, in mb (Pyykkö, Mol. Phys. 116, 1328, 2018), the last good to 8%. The cores are frozen, so their polarisation is left out. The atoms described are any H, any hydroxyl's O, the nearest metal to any H on metal and, where electrons are trapped, the nearby metal or pair of metals whose spheres gain most s electrons in r²SCAN. Beside an H, those must also match the metals that hold the electrons in our DFT code. If that leaves no O or no metal, the most changed one is added, which is that within 4 Å whose 1s level the defect moves most, up or down. In, Ga and Zn count as bonded to O within 2.65, 2.35 and 2.5 Å, and to H within 2.45, 2.2 and 2.25, and H to O within 1.3.", "film's_making": "The film is modelled by 8 cubic, periodic and stoichiometric cells of 168 atoms, with no surface and no hydrogen of their own. A learned potential cooled each from a melt, at 30 K/ps from 1,900 to 700 K, at no pressure. Most compositions were cooled more slowly, but those like this one then tend to crystallise. r²SCAN relaxed the cells to zero pressure, though a cube keeps a shear stress of about 1 GPa, and aged them: it put a vacancy (neutral, and +2) or a proton at each O, or a hydride beside each metal atom, relaxed, undid that and relaxed again, and kept any form that was over 0.04 eV lower with no O–O or metal–metal bond. A wider search can still find lower ones. A sputtered or ALD film isn't made so, and its structure may differ.", "known_errors": "Against PySCF's r²SCAN with all electrons in 11 small molecules, the gradients at In, Ga and Zn were on average 10 to 12% too small with the usual potentials, and 2 to 4% with semicore ones, which free the next s and p shells. With either they were about 4% too small at O, and 3% too large at H. In four cells of amorphous InGaZnO₄, semicore potentials raised In's by 10%, Ga's by 9% and Zn's by 4%. No value here is corrected for that. In five defects' cells with the usual potentials, a cutoff of 600 eV or four k-points moved an element's in r²SCAN by under 1% on average. No larger cell was tried, and no second code has repeated a film.", "lab_check": "Against seven measured couplings of Zn, Ga and O in crystalline oxides and hydroxides, r²SCAN's median miss was 20%, which misses our bar of 15%, LAK's 20% and HSE06's 18%. r²SCAN's were 20 to 26% too small at three Ga, 43% at the one Zn, and up to 17% too large at three O. With semicore potentials, which we tried afterwards, its median miss was 18%. We found none at In or H, or in a film.", "series": "Quadrupole couplings: oxygen vacancies in amorphous In–Zn oxide (In:Zn = 2:1)", "cell": {"name": "cell 6, site 112", "atoms_with_no_defect": "In48 Zn24 O96", "side_Å": 13.01, "film's_density_g/cm³": 6.48}, "charge": "0", "metals_about_the_vacant_site_in_the_perfect_film": "In3", "atoms_within_4_Å_of_the_defect_or_described_below,_by_their_numbers_in_this_cell,_xyz_in_Å": "the vacant site: 0.00 0.00 0.00; In 5: -1.20 -1.03 -0.43; In 26: 1.22 -0.67 1.43; In 31: 0.43 1.88 -0.75; O 144: 1.86 1.25 0.76; O 104: -1.55 2.32 0.01; O 86: -0.16 -2.06 -1.96; O 154: -2.61 0.02 -1.64; O 72: 0.94 -2.84 0.99; O 109: -1.90 -2.23 1.23; O 165: 0.19 -0.58 3.27; O 134: -0.71 2.35 -2.52; Zn 50: 0.94 -3.32 -0.88; Zn 62: -3.30 1.38 -0.40; O 83: 2.39 2.07 -1.83; O 123: 3.59 -0.63 -0.57; In 44: -1.63 0.66 -3.37; Zn 56: -1.28 3.22 1.63; O 156: 0.21 2.74 2.85", "about_this_form": ["In r²SCAN this form's highest filled level lies 0.3 to 0.7 eV under the conduction edge. "], "nuclei": [{"nucleus": "¹⁷O of atom 144", "is": "the most changed O within 4 Å", "neighbours_(and_how_many_O_each_metal_has)": "In at 2.13 Å (6 O), In at 2.13 Å (4 O), In at 2.17 Å (5 O), In at 2.39 Å (6 O)", "from_the_defect_Å": 2.36, "in_the_perfect_film": "In at 2.07 Å (6 O), In at 2.14 Å (5 O), In at 2.23 Å (6 O), In at 2.33 Å (6 O)", "moved_from_there_Å": 0.28, "in_the_perfect_film_in_r²SCAN": {"C_Q_MHz": -2.65, "η": 0.59}, "C_Q_MHz": {"r²SCAN": 3.28, "LAK": 3.02, "HSE06": 3.35}, "η": {"r²SCAN": 0.75, "LAK": 0.76, "HSE06": 0.81}}, {"nucleus": "¹¹⁵In of atom 5", "is": "a metal with a share of the trapped electrons", "neighbours": "O at 2.12, 2.13, 2.16 and 2.47 Å; nearest metal In at 3.07 Å", "from_the_defect_Å": 1.64, "in_the_perfect_film": "O at 2.02, 2.09, 2.09, 2.10 and 2.21 Å; nearest metal Zn at 3.15 Å", "moved_from_there_Å": 0.39, "s_electrons_gained_in_r²SCAN": 0.1, "in_the_perfect_film_in_r²SCAN": {"C_Q_MHz": 168, "η": 0.74}, "C_Q_MHz": {"r²SCAN": -105, "LAK": -110, "HSE06": -111}, "η": {"r²SCAN": 0.84, "LAK": 0.89, "HSE06": 0.9}}, {"nucleus": "¹¹⁵In of atom 26", "is": "a metal with a share of the trapped electrons", "neighbours": "O at 2.11, 2.13, 2.13 and 2.23 Å; nearest metal In at 3.07 Å", "from_the_defect_Å": 2.0, "in_the_perfect_film": "O at 2.07, 2.12, 2.12, 2.14 and 2.28 Å; nearest metal Zn at 3.20 Å", "moved_from_there_Å": 0.16, "s_electrons_gained_in_r²SCAN": 0.05, "in_the_perfect_film_in_r²SCAN": {"C_Q_MHz": -228, "η": 0.69}, "C_Q_MHz": {"r²SCAN": -110, "LAK": -109, "HSE06": -117}, "η": {"r²SCAN": 0.49, "LAK": 0.54, "HSE06": 0.46}}], "other_atoms_within_4_Å": {"columns": "the atom (and its neighbours), its distance from the defect in Å, C_Q in MHz in the perfect film in r²SCAN, the same here in r²SCAN, LAK and HSE06, and η here in r²SCAN", "rows": ["In 31 (5 O, was 6 O) 2.06 172 -191 -185 -202 0.73", "O 104 (In2Zn2) 2.79 -2.40 1.84 -1.71 1.91 1.00", "O 86 (In3Zn) 2.85 -3.03 -2.96 -2.74 -3.13 0.32", "O 154 (In2Zn2) 3.08 -3.49 -3.78 -3.73 -3.95 0.73", "O 72 (In3Zn) 3.15 3.39 3.63 3.38 3.77 0.11", "O 109 (In4) 3.17 -1.94 -1.86 1.70 1.89 0.98", "O 165 (In4) 3.32 2.02 2.15 1.95 2.29 0.73", "O 134 (In3Zn) 3.52 3.17 3.11 3.00 3.21 0.34", "Zn 50 (4 O) 3.57 22.8 20.1 20.4 -20.6 0.98", "Zn 62 (4 O) 3.60 -8.3 11.2 -11.2 11.4 0.98", "O 83 (In3Zn) 3.66 2.15 2.17 2.14 2.22 0.57", "O 123 (In2Zn) 3.69 3.05 3.07 2.78 3.30 0.58", "In 44 (4 O) 3.80 156 184 181 195 0.73", "Zn 56 (3 O) 3.83 49.4 46.9 47.9 47.6 0.26", "O 156 (In3Zn) 3.95 5.41 5.35 5.10 5.56 0.20"]}, "run_times": ["r²SCAN ground state, with core levels and field gradients, in VASP, 2 runs (167 to 168 atoms): 589 to 608 s each on 16 vCPUs (Intel Xeon).", "LAK ground state, with core levels and field gradients, in VASP (167 atoms): 734 s on 16 vCPUs (AMD EPYC).", "HSE06 ground state, with core levels and field gradients, in VASP (167 atoms): 2,501 s on 16 vCPUs (AMD EPYC)."]}